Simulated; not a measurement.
{"formula": "YGaO3", "space_group": "C2/c", "property": "surface energy and band edges", "of": {"face": "(1 0 0)", "termination": "Ga, with O at 0.60 Å and 2 O at 0.88 Å beneath it as cut"}, "method": {"name": "r²SCAN on a slab, with HSE06 for the band edges that are marked so", "program": "dft", "known_error": "In our tests on ten faces, ionisation energies were on average 0.4 eV off in HSE06 and 0.8 in r²SCAN, and up to 1.1 and 1.7 too low (MgO), and seven faces' affinities 0.3 and 0.4 eV off on average, and up to 0.9 and 1.2; the surface energy is untested."}, "notes": ["The cut breaks 7.5 Ga–O (1.84 Å) bonds per nm², for the two new faces together.", "The slab is bare and stoichiometric. A learned potential (PET-OMat) chose its cut and starting positions, from which r²SCAN relaxed it, with its middle held. A reconstruction may have been missed.", "The remaining notes are on the crystal's structure and ground state.", "Another structure of this formula, one from the Materials Project in space group P6_3cm, lies 17 meV per atom below the crystal.", "The gap in r²SCAN is typically 20 to 30% too narrow, by our tests."], "caution": "Some of these results are doubtful; see the notes after them.", "structure": {"cell": {"a": 10.177, "b": 9.454, "c": 5.655, "beta": 101.61}, "sites": [["Y", "4e", 0, 0.0973, 0.25], ["Y", "4e", 0, 0.6925, 0.25], ["Ga", "8f", 0.2041, 0.4068, 0.2843], ["O", "8f", 0.1115, 0.1013, 0.6377], ["O", "8f", 0.1196, 0.258, 0.1169], ["O", "8f", 0.1442, 0.4416, 0.5726]], "relaxed_in": "r²SCAN", "starting_structure": "a calculated one from the Alexandria database", "slab": {"atoms": 100, "thickness_A": 24.9, "surface_cell": {"a": 5.65, "b": 9.45, "gamma": 90.0}}}, "values": {"surface_energy_J_per_m2": 1.32, "ionisation_energy_eV": 7.82, "electron_affinity_eV": 3.79, "ionisation_energy_hse06_eV": 8.63, "electron_affinity_hse06_eV": 3.53, "gap_at_face_eV": 4.03, "tensile_surface_stress_averaged_over_directions_N_per_m": -4.5, "outer_atoms_move_out_from_slab_middle_A": {"Ga": -0.93}}, "ground_state": {"method": "r²SCAN", "program": "dft", "energy_above_hull_meV_per_atom": 55, "magnetic_order": "none"}, "notes_on_the_results": {"notes": ["Relaxing moves Ga atoms by up to 1.0 Å, so the values are of a face that has rearranged, and may no longer end as it was cut.", "The remaining notes are on the crystal's structure and ground state.", "Another structure of this formula, one built by analogy in space group Pnma, lies 24 meV per atom below the crystal."]}, "run_times": {"this_property": ["The learned potential PET-OMat, first guess at the structure, which DFT may not use (20 atoms): 10 s on 4 vCPUs (AMD EPYC).", "The learned potential PET-OMat, screening and relaxations of candidate slabs, 4 runs: from 2.7 min (at most 128 atoms, 1 face) to 15 min (at most 128 atoms, 16 faces) on 16 vCPUs (AMD EPYC), summing to 25 min.", "r²SCAN relaxation in a fixed cell, 6 runs (cell with vacuum): from 18 s (40 atoms, 9 k-points, 5 steps) to 37 s (60 atoms, 9 k-points, 6 steps) on 16 vCPUs, summing to 2.6 min.", "r²SCAN single point, 8 runs (cell with vacuum): from 8 s (40 atoms, 6 k-points) to 35 s (100 atoms, 12 k-points) on 16 vCPUs (AMD EPYC), summing to 2.4 min.", "r²SCAN single point, 4 runs: from 11 s (20 atoms, 45 k-points) to 31 s (40 atoms, 4 k-points, cell with vacuum) on 4 vCPUs, summing to 73 s.", "r²SCAN single point with band energies, 3 runs (cell with vacuum): from 31 s (60 atoms, 9 k-points, bands at 20 k-points) to 67 s (100 atoms, 12 k-points, bands at 18 k-points) on 16 vCPUs, summing to 2.7 min.", "r²SCAN single point with band energies, 2 runs (20 atoms, bands at 1 k-point): 8 s (24 k-points) and 9 s (36 k-points) on 4 vCPUs (Intel Xeon).", "HSE06 single point, 4 runs: from 13 s (20 atoms, 24 k-points) to 93 s (60 atoms, 6 k-points, cell with vacuum) on 16 vCPUs (AMD EPYC), summing to 3.0 min.", "Together these used 9.7 vCPU-hours.", "These runs were for 3 cuts of its faces together."]}}